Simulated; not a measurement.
{"material": "amorphous Hf₄₁La₃₇Sc₂₂ oxide", "family": "amorphous high-κ oxides", "design": {"base": "Hf", "second": "La", "second_percent": 37, "third": "Sc", "third_percent": 22, "fourth": null, "fourth_percent": 0, "nitrogen": 0}, "nominal_atomic_percent": {"Hf": 15.16, "La": 13.68, "O": 63.03, "Sc": 8.13}, "method": "One cell of this glass, which learned potentials quenched from the melt and DFT then relaxed. One cell's values scatter about the glass's. Springs kept the hot anions from pairing. So fast a quench leaves more disorder than a real glass has, and the composition may really crystallise or unmix. VASP then calculated the cells in r²SCAN+rVV10 at one k-point, without spin. A cell counts as relaxed if no force is over 0.15 eV/Å. A learned potential proposes how the ions follow a strain or a field, and directions in which it slides are pinned. That can leave one cell's modulus a fifth too high. The moduli are Voigt's averages, an upper bound. Neighbours are counted within 1.32 times the cation's usual distance to its three nearest anions, and their means are over the cations. The mean bond length averages each kind of bond's median. The formation energy is from the elements' crystals and molecules, whose runs had their own cutoff and k-meshes, with no correction. The electrons' responses are plain r²SCAN's. The spectrum is of independent electrons on a finer mesh, with the empty bands raised by HSE06's shift. Tauc's line is fitted where α is 30,000 to 200,000 per cm, and no gap is given where it ends well below the cells' lowest transitions. The index is at 633 nm, from ε∞ in a finite field, with that spectrum's dispersion.", "check_against_measurements": {"summary": "Against measurements on dense films and bulk glasses of oxides and oxynitrides, this method's mean error, and its root-mean-square error in a change, were: density 1% low and 5% (45 cases); Young's modulus 18% low and 21% (29 cases); index 1% high and 3% (34 cases); dielectric constant κ 3% low and 37% (76 cases); Tauc gap 13% low and 23% (31 cases, and 1 with no value). Over amorphous materials of all sorts, they were 1% high and 2% for 50 bond lengths, and 1% high and 13% for 53 coordination numbers. No formation energy or thermal conductivity was compared.", "properties": {"density": {"bar": "met", "least_change_taken_as_resolved": "12%"}, "Young's modulus": {"bar": "missed, with an error in a change of 21% (23% among films), against a bar of 11% and 64% for predicting no change", "least_change_taken_as_resolved": "26%"}, "refractive index": {"bar": "missed, with an error in a change of 4.1% among films, against a bar of 3.5% and 19% for predicting no change", "least_change_taken_as_resolved": "7%"}, "dielectric constant κ": {"bar": "missed, with an error in a change of 37% (45% among films), against a bar of 15% and 90% for predicting no change", "least_change_taken_as_resolved": "57%"}, "Tauc gap": {"bar": "missed, with an error in a change of 23%, against a bar of 9% and 39% for predicting no change", "least_change_taken_as_resolved": "26%"}, "mean bond length": {"bar": "missed, with an error in a change of 2.7% among films, against a bar of 2% and 22% for predicting no change", "least_change_taken_as_resolved": "4%"}, "mean coordination number": {"bar": "missed, with an error in a change of 13% (15% among films), against a bar of 10% and 69% for predicting no change", "least_change_taken_as_resolved": "17%"}}}, "known_limit": "In the comparison with measurements, five of nine films with much La or Zr had a calculated κ of 1.6 to 1.8 times the measured one, though two of LaLuO₃ had a third too little. So a rise in κ that comes from adding either may not be real.", "atoms_in_the_cell": {"Hf": 15, "La": 14, "O": 63, "Sc": 8}, "density_g_per_cm3": 7.146, "youngs_modulus_gpa": 114.341, "mean_coordination": 6.405, "mean_bond_length_angstrom": 2.253, "formation_energy_ev_per_atom": -3.766, "static_dielectric_constant": 22.245, "refractive_index": 2.079, "tauc_gap_ev": 5.454, "bulk_modulus_gpa": 116.588, "shear_modulus_gpa": 42.775, "electronic_dielectric_constant": 4.195, "hse06_gap_between_levels_at_gamma_ev": 5.239, "failures": [], "structure_from_the_learned_potential": {"cubic_cell_side_angstrom": 11.177, "positions_angstrom": {"Hf": [[0.254, 10.288, 0.633], [9.603, 8.275, 10.093], [5.508, 10.186, 4.14], [9.868, 4.325, 2.826], [4.768, 2.421, 9.495], [5.482, 2.63, 6.296], [4.656, 8.133, 9.297], [7.407, 6.751, 4.309], [1.506, 8.692, 9.062], [7.055, 8.758, 7.008], [10.425, 4.825, 10.279], [4.351, 10.863, 7.308], [4.713, 4.821, 2.835], [8.607, 9.152, 2.397], [2.424, 9.927, 3.64]], "La": [[3.535, 11.035, 0.486], [1.268, 1.382, 9.3], [7.175, 10.656, 10.232], [2.356, 4.936, 8.55], [1.414, 5.125, 4.74], [7.081, 5.488, 0.37], [10.756, 8.687, 5.135], [1.853, 3.312, 1.262], [6.414, 5.385, 8.012], [6.436, 1.844, 1.932], [9.803, 5.281, 6.892], [3.941, 7.475, 5.466], [0.651, 1.78, 5.862], [1.365, 7.092, 1.588]], "O": [[10.394, 3.887, 4.936], [6.395, 8.489, 4.939], [8.589, 2.362, 2.837], [3.575, 0.771, 8.842], [1.189, 3.097, 7.587], [2.738, 5.3, 2.748], [4.061, 2.829, 2.165], [0.768, 10.985, 4.118], [0.366, 8.234, 10.836], [3.201, 9.241, 7.965], [8.236, 4.933, 3.98], [9.044, 7.87, 3.949], [5.961, 1.504, 8.039], [2.041, 9.579, 1.687], [0.953, 5.226, 0.161], [4.607, 3.803, 7.757], [11.163, 5.764, 2.858], [8.791, 10.593, 3.864], [0.125, 5.588, 8.657], [1.812, 10.248, 10.192], [2.832, 7.256, 9.613], [10.222, 10.48, 10.098], [8.325, 9.041, 0.32], [5.393, 7.475, 7.412], [7.36, 3.562, 6.61], [5.377, 1.155, 11.023], [9.88, 0.238, 1.433], [8.188, 8.923, 8.771], [8.853, 9.65, 6.4], [11.142, 6.634, 5.82], [3.74, 9.941, 5.394], [9.236, 4.271, 0.878], [10.942, 2.838, 10.461], [9.549, 1.486, 5.284], [4.751, 3.58, 4.653], [5.881, 6.664, 9.849], [8.574, 0.769, 7.91], [1.391, 0.915, 0.673], [3.964, 1.308, 6.003], [2.786, 5.85, 6.479], [0.461, 0.046, 7.489], [4.339, 8.761, 3.188], [7.83, 6.801, 6.443], [6.401, 4.04, 1.981], [5.471, 6.085, 4.239], [5.731, 9.778, 8.494], [6.202, 10.557, 6.16], [1.882, 2.792, 4.167], [8.06, 1.645, 10.761], [6.551, 10.161, 2.362], [6.344, 3.7, 9.82], [8.921, 4.16, 8.877], [6.706, 1.574, 4.791], [10.995, 2.707, 2.305], [9.113, 6.424, 10.455], [10.606, 8.955, 2.037], [4.974, 9.148, 11.071], [10.846, 8.528, 8.261], [7.271, 7.44, 2.278], [4.005, 0.193, 3.118], [1.803, 8.114, 4.163], [4.961, 6.273, 1.387], [2.994, 3.104, 10.185]], "Sc": [[8.096, 0.24, 5.801], [7.886, 2.462, 8.86], [8.264, 3.014, 4.82], [5.477, 8.167, 1.662], [10.091, 0.858, 3.319], [9.918, 10.436, 8.069], [9.689, 2.146, 0.661], [3.615, 2.04, 4.004]]}}, "structure_relaxed_by_dft": {"cubic_cell_side_angstrom": 11.165, "positions_angstrom": {"Hf": [[0.261, 10.261, 0.636], [9.595, 8.25, 10.061], [5.527, 10.2, 4.151], [9.856, 4.311, 2.848], [4.759, 2.42, 9.485], [5.444, 2.631, 6.29], [4.658, 8.124, 9.292], [7.399, 6.75, 4.305], [1.512, 8.656, 9.052], [7.06, 8.742, 7.003], [10.405, 4.807, 10.263], [4.354, 10.86, 7.309], [4.71, 4.825, 2.825], [8.613, 9.142, 2.397], [2.452, 9.914, 3.635]], "La": [[3.524, 11.035, 0.467], [1.259, 1.376, 9.292], [7.178, 10.633, 10.243], [2.346, 4.938, 8.586], [1.426, 5.152, 4.733], [7.077, 5.498, 0.378], [10.752, 8.709, 5.114], [1.822, 3.311, 1.273], [6.394, 5.372, 8.001], [6.407, 1.83, 1.939], [9.788, 5.283, 6.867], [3.953, 7.476, 5.465], [0.635, 1.816, 5.844], [1.393, 7.079, 1.572]], "O": [[10.4, 3.886, 4.931], [6.401, 8.485, 4.934], [8.569, 2.351, 2.832], [3.567, 0.761, 8.861], [1.191, 3.101, 7.593], [2.74, 5.329, 2.744], [4.053, 2.845, 2.156], [0.789, 10.979, 4.113], [0.357, 8.228, 10.824], [3.191, 9.229, 7.952], [8.229, 4.926, 4.002], [9.034, 7.866, 3.945], [5.926, 1.483, 8.019], [2.057, 9.559, 1.681], [0.966, 5.219, 0.12], [4.585, 3.792, 7.76], [11.163, 5.734, 2.818], [8.797, 10.575, 3.881], [0.113, 5.607, 8.649], [1.803, 10.224, 10.171], [2.844, 7.236, 9.627], [10.203, 10.475, 10.09], [8.346, 9.007, 0.32], [5.389, 7.473, 7.406], [7.323, 3.526, 6.599], [5.38, 1.155, 11.014], [9.865, 0.217, 1.444], [8.183, 8.915, 8.76], [8.852, 9.642, 6.398], [11.109, 6.642, 5.785], [3.762, 9.94, 5.387], [9.233, 4.267, 0.883], [10.932, 2.824, 10.471], [9.518, 1.505, 5.271], [4.738, 3.592, 4.649], [5.879, 6.66, 9.84], [8.538, 0.755, 7.889], [1.377, 0.899, 0.683], [3.928, 1.308, 5.995], [2.766, 5.872, 6.509], [0.437, 0.077, 7.456], [4.347, 8.766, 3.186], [7.82, 6.788, 6.441], [6.401, 4.043, 1.999], [5.467, 6.08, 4.239], [5.731, 9.769, 8.492], [6.205, 10.547, 6.165], [1.877, 2.81, 4.134], [8.054, 1.634, 10.734], [6.571, 10.152, 2.359], [6.344, 3.699, 9.806], [8.931, 4.128, 8.843], [6.651, 1.539, 4.748], [10.963, 2.674, 2.319], [9.084, 6.398, 10.411], [10.619, 8.939, 2.058], [4.974, 9.153, 11.058], [10.84, 8.524, 8.244], [7.274, 7.422, 2.268], [4.025, 0.206, 3.106], [1.829, 8.11, 4.177], [4.954, 6.285, 1.388], [2.991, 3.093, 10.194]], "Sc": [[8.093, 0.233, 5.801], [7.872, 2.448, 8.832], [8.207, 2.994, 4.793], [5.481, 8.179, 1.665], [10.1, 0.841, 3.322], [9.907, 10.433, 8.066], [9.661, 2.134, 0.67], [3.606, 2.049, 3.993]]}}, "run_times": ["melt and quench on the learned potential PET-MAD-S 1.6 (with VASP's single points, to correct its pressure), 6 runs (100 to 103 atoms): 10,520 to 15,045 s each on 4 vCPUs (AMD EPYC).", "r²SCAN+rVV10 relaxation in VASP, 6 runs (100 to 103 atoms): 404 to 1,246 s each on 16 vCPUs (AMD EPYC, Intel Xeon).", "r²SCAN response to a field in VASP, 4 runs (100 to 103 atoms): 2,213 to 4,396 s each on 16 vCPUs (AMD EPYC, Intel Xeon).", "r²SCAN+rVV10 force constants in VASP, 4 runs (100 to 103 atoms): 1,183 to 1,396 s each on 16 vCPUs (AMD EPYC, Intel Xeon).", "r²SCAN+rVV10 elastic constants in VASP, 6 runs (100 to 103 atoms): 1,448 to 4,766 s each on 16 vCPUs (AMD EPYC, Intel Xeon).", "HSE06 levels in VASP, 4 runs (100 to 103 atoms): 475 to 1,021 s each on 16 vCPUs (AMD EPYC).", "r²SCAN optical spectrum in VASP, 4 runs (100 to 103 atoms): 990 to 1,747 s each on 16 vCPUs (AMD EPYC, Intel Xeon)."]}